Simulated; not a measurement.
{"material": "VSi₂ on AlGaN₂(000-1)", "family": "contacts to nitride semiconductors", "design": {"semiconductor": "AlGaN2", "face": "(000-1)", "contact": "VSi2"}, "name": "VSi₂ on AlGaN₂(000-1)", "semiconductor": "AlGaN2", "semiconductor_face": "(000-1)", "contact": "VSi2", "contact_structure": "CrSi₂ type", "contact_space_group": "P6_222", "spin": "none, so any magnetic order is left out", "terminating_element": null, "segregated_element": null, "method": "Periodic cells of alternating semiconductor and contact, each with two interfaces and its own orientation of the contact, which takes the strain. The learned potential PET-MAD chose each cell's endings and arrangement. Our DFT code then relaxed all but the semiconductor's middle in r²SCAN (PAW, 480 eV). A barrier joins r²SCAN's Fermi level to the bulk's HSE06 band edges through the electrostatic potential in that middle, with spin–orbit coupling in the valence edge. It is the named face's, and the interface energy is the mean of that face's and the opposite one's. The interface energy is against the bulk semiconductor and the strained contact, whose strain energy is the learned potential's, at the chemical potentials given, which are in the middle of any range that is left free, and against the pure element for any added atoms. That with no reservoir has each cell at the potentials that favour it least, of those that the two crystals allow with the difference between the two mixed elements held as given. A relaxation has settled once its forces are under 0.12 eV/Å and the next step promises under 0.03 eV, or once they are under 0.35 eV/Å and two steps have gained under 0.03 eV.", "check_against_measurements": {"summary": "This method failed its comparison with measurements on such contacts. Against published electron barriers of 13 contacts on GaN and AlN, it was 1.16 eV off (root mean square), though studies of n-type and p-type layers differ by more than that among themselves. Within one study, the difference between two contacts was 1.00 eV off, which is worse than the 0.42 eV of predicting none. AlGaN₂, BN, most compounds and interface energies are unchecked. That comparison came before the search was made to favour stoichiometric faces, and a rerun of most of its cases was still worse than predicting none. The calculated gaps of GaN and AlN are 3.15 and 5.61 eV, against a measured 3.43 (Liu et al., MRS Proceedings) and 6.02 (Physical Review B 82, 075208, 2010). So these values are this method's, and aren't known to be a real contact's.", "properties": {}}, "notes": ["across this face the ordered alloy is a stack of pure planes, and each face is tried with only three of its four endings, so which parent compound's layer the contact meets, and a surplus of up to a plane, needn't be a preference", "on this polar face the barrier is rough, as the potential's slope in the semiconductor's middle is followed in a straight line to the face", "every interface is clean and at 0 K; the search lets the outer 3 to 4 Å of each crystal mix, which for a reactive metal can take up most or all of the contact, as that may be only 11 Å thick", "the search is short and can miss the lowest arrangement, and the barriers have no image lowering or band bending", "the k-mesh is shifted to leave out the zone's centre, so states at a band's very edge aren't sampled; a negative barrier means that the Fermi level lies in the band, and its size is rough", "VASP supplied the band edges' small steps from the k-mesh to the true extrema, and the spin–orbit shift", "the two mixed elements' chemical potentials differ as the energies of formation of AlN and GaN do, or as nearly as the contact allows", "in choosing the cells, any more or less N than a stoichiometric face has was priced at whichever end of the semiconductor's range of chemical potentials favours it least", "AlGaN₂ is an ordered crystal, which stands for the alloy with equal parts", "the search could add or remove outer atoms, so the element that meets the contact needn't be the one that usually ends this face"], "caution": "Some of these results are doubtful; see the notes after them.", "electron_barrier_eV": 0.76, "hole_barrier_eV": 3.42, "hse06_band_gap_eV": 4.18, "interface_energy_J_per_m2": 1.23, "interface_energy_with_no_reservoir_J_per_m2": 1.94, "values_are": "means over the cells", "cells_without_a_result": 0, "barrier_standard_error_eV": 0.19, "barrier_standard_error_is": "from the 0.27 eV by which such a contact's cells usually scatter", "chemical_potentials_against_the_elements_eV": {"Al": -2.6, "Ga": -0.65, "N": -0.65, "V": -0.7, "Si": -0.35}, "cells": [{"contact_face": "(0001)", "contact_strains_percent": [6.0, 6.0], "area_angstrom2": 60.0, "formula": "Al28Ga28N63Si42V18", "electron_barrier_eV": 0.91, "hole_barrier_eV": 3.27, "interface_energy_J_per_m2": 1.08, "rough_electron_barrier_at_the_opposite_face_eV": 1.52, "k_mesh": [4, 4, 1], "largest_force_eV_per_angstrom": 0.063, "relaxation_settled": true, "thickest_mixed_layer_angstrom": 0.0, "contact_atoms": 60, "contact_atoms_over_3.6_angstrom_from_the_semiconductors": 37, "structure_from_the_learned_potential": {"lattice_angstrom": [[6.291, 5.448, 0.0], [-7.864, 2.724, 0.0], [-6.53, -1.253, 35.409]], "species": ["V", "Si", "V", "V", "Si", "Si", "Si", "Si", "Si", "Si", "Si", "V", "V", "Si", "Si", "Si", "Si", "N", "N", "N", "N", "N", "N", "N", "Ga", "Ga", "Ga", "Ga", "Ga", "Ga", "Ga", "N", "N", "N", "N", "N", "N", "N", "Al", "Al", "Al", "Al", "Al", "Al", "Al", "N", "N", "N", "N", "N", "N", "N", "Ga", "Ga", "Ga", "Ga", "Ga", "Ga", "Ga", "N", "N", "N", "N", "N", "N", "N", "Al", "Al", "Al", "Al", "Al", "Al", "Al", "N", "N", "N", "N", "N", "N", "N", "Ga", "Ga", "Ga", "Ga", "Ga", "Ga", "Ga", "N", "N", "N", "N", "N", "N", "N", "Al", "Al", "Al", "Al", "Al", "Al", "Al", "N", "N", "N", "N", "N", "N", "N", "Ga", "Ga", "Ga", "Ga", "Ga", "Ga", "Ga", "N", "N", "N", "N", "N", "N", "N", "Al", "Al", "Al", "Al", "Al", "Al", "Al", "N", "N", "N", "N", "N", "N", "N", "Si", "Si", "Si", "Si", "Si", "Si", "V", "V", "Si", "Si", "V", "V", "Si", "Si", "Si", "Si", "V", "V", "V", "Si", "Si", "Si", "Si", "Si", "Si", "Si", "Si", "Si", "Si", "Si", "Si", "V", "V", "V", "Si", "Si", "Si", "V", "V", "V", "Si", "Si", "Si"], "cartesian_positions_angstrom": [[1.806, 2.955, -12.937], [1.34, 5.828, -12.95], [-2.893, 2.196, -12.898], [-1.274, 6.704, -12.885], [-5.532, 2.966, -12.872], [4.006, 4.96, -12.824], [-0.842, 4.005, -12.799], [-0.319, 1.142, -12.772], [-3.387, 4.895, -12.775], [2.675, 4.069, -11.038], [0.837, 2.184, -10.873], [0.435, 4.973, -10.884], [-4.576, 3.855, -10.839], [2.768, 6.428, -10.832], [-0.299, 7.446, -10.614], [-1.784, 2.709, -10.547], [-2.678, 5.532, -10.461], [1.258, 6.785, -9.987], [-0.185, 3.242, -9.937], [-6.416, 3.615, -9.895], [3.61, 3.254, -9.853], [-1.339, 6.323, -9.771], [-2.82, 3.894, -9.822], [-2.141, 1.198, -9.788], [-1.649, 0.91, -7.961], [1.545, 6.394, -7.984], [3.2, 3.596, -7.936], [-0.013, 3.582, -7.932], [-6.313, 3.639, -7.914], [-3.104, 3.66, -7.869], [-1.539, 6.36, -7.824], [3.087, 5.418, -7.327], [1.592, 2.729, -7.32], [0.035, 5.409, -7.296], [-0.04, 0.029, -7.297], [-4.711, 2.748, -7.304], [-1.567, 2.711, -7.237], [-3.114, 5.459, -7.212], [-4.716, 2.727, -5.38], [-3.138, 5.45, -5.336], [-1.569, 2.717, -5.354], [0.018, 5.436, -5.376], [-0.012, 0.012, -5.379], [1.58, 2.728, -5.39], [3.13, 5.441, -5.4], [-6.294, 3.635, -4.831], [3.143, 3.633, -4.815], [-3.146, 3.628, -4.806], [-1.555, 6.361, -4.82], [-1.589, 0.897, -4.816], [0.008, 3.625, -4.814], [1.574, 6.36, -4.823], [-6.291, 3.632, -2.846], [3.145, 3.632, -2.846], [-3.145, 3.632, -2.846], [-1.573, 6.356, -2.846], [-1.573, 0.908, -2.846], [0.0, 3.632, -2.846], [1.573, 6.356, -2.846], [-4.718, 2.724, -2.178], [-3.145, 5.448, -2.178], [-1.573, 2.724, -2.178], [0.0, 5.448, -2.178], [0.0, 0.0, -2.178], [1.573, 2.724, -2.178], [3.145, 5.448, -2.178], [-4.718, 2.724, -0.286], [-3.145, 5.448, -0.286], [-1.573, 2.724, -0.286], [0.0, 5.448, -0.286], [0.0, 0.0, -0.286], [1.573, 2.724, -0.286], [3.145, 5.448, -0.286], [-6.291, 3.632, 0.286], [3.145, 3.632, 0.286], [-3.145, 3.632, 0.286], [-1.573, 6.356, 0.286], [-1.573, 0.908, 0.286], [0.0, 3.632, 0.286], [1.573, 6.356, 0.286], [-6.291, 3.632, 2.252], [3.145, 3.632, 2.252], [-3.145, 3.632, 2.252], [-1.573, 6.356, 2.252], [-1.573, 0.908, 2.252], [0.0, 3.632, 2.252], [1.573, 6.356, 2.252], [-4.718, 2.724, 2.919], [-3.145, 5.448, 2.919], [-1.573, 2.724, 2.919], [0.0, 5.448, 2.919], [0.0, 0.0, 2.919], [1.573, 2.724, 2.919], [3.145, 5.448, 2.919], [-4.716, 2.723, 4.804], [-3.143, 5.45, 4.795], [-1.573, 2.726, 4.801], [0.001, 5.45, 4.798], [-0.002, 0.0, 4.801], [1.577, 2.725, 4.802], [3.146, 5.446, 4.797], [-6.293, 3.631, 5.389], [3.155, 3.633, 5.405], [-3.144, 3.641, 5.397], [-1.576, 6.353, 5.401], [-1.579, 0.907, 5.398], [0.001, 3.634, 5.387], [1.575, 6.348, 5.4], [0.005, 3.642, 7.324], [-1.584, 6.355, 7.344], [-1.586, 0.904, 7.341], [-3.145, 3.65, 7.339], [1.578, 6.342, 7.345], [3.164, 3.637, 7.351], [-6.297, 3.63, 7.331], [-4.71, 2.717, 7.988], [-1.569, 2.731, 8.004], [1.581, 2.738, 7.999], [6.276, 5.443, 8.02], [-0.015, 5.454, 8.042], [3.146, 5.438, 8.088], [-3.141, 5.454, 8.108], [-4.747, 2.733, 9.841], [-1.572, 2.744, 9.853], [1.587, 2.695, 9.852], [0.017, 0.027, 9.884], [-0.016, 5.448, 9.906], [3.152, 5.433, 9.971], [-3.133, 5.453, 10.002], [-6.284, 3.632, 10.381], [0.015, 3.649, 10.468], [1.553, 6.333, 10.489], [-3.154, 3.607, 10.493], [-1.56, 0.931, 10.504], [-1.567, 6.387, 10.622], [3.144, 3.614, 10.632], [0.238, 3.269, 12.23], [1.326, 6.71, 12.244], [-3.335, 3.106, 12.248], [-1.372, 1.416, 12.257], [-1.152, 6.884, 12.356], [2.721, 3.133, 12.364], [-6.262, 3.629, 12.461], [0.82, 4.987, 14.181], [-1.918, 5.739, 14.245], [3.536, 4.243, 14.251], [-0.756, 0.406, 14.346], [-3.912, 4.118, 14.35], [-3.354, 1.311, 14.283], [-1.304, 3.236, 14.305], [1.3, 2.232, 14.458], [-5.98, 2.3, 14.46], [0.003, 2.726, 16.402], [-4.672, 1.802, 16.393], [-3.119, 6.349, 16.359], [-5.195, 4.541, 16.416], [-2.077, 0.94, 16.384], [-0.489, 5.466, 16.312], [-7.342, 2.706, 16.422], [2.114, 4.514, 16.31], [-2.591, 3.59, 16.394], [-1.037, 1.803, 18.447], [0.518, 6.349, 18.425], [-4.18, 5.465, 18.44], [-3.632, 2.706, 18.445], [-2.063, 7.232, 18.45], [1.1, 3.641, 18.421], [-6.268, 3.619, 18.443], [3.163, 5.432, 18.418], [-1.54, 4.544, 18.425], [1.323, 2.269, 20.465], [-3.336, 1.358, 20.488], [-1.761, 5.903, 20.507], [-3.882, 4.071, 20.477], [-0.766, 0.451, 20.518], [0.798, 4.984, 20.498], [-6.054, 2.26, 20.491], [3.424, 4.094, 20.484], [-1.313, 3.149, 20.489]]}, "structure_relaxed_in_r2scan": {"lattice_angstrom": [[6.291, 5.448, 0.0], [-7.864, 2.724, 0.0], [-6.577, -1.265, 35.413]], "species": ["V", "Si", "V", "V", "Si", "Si", "Si", "Si", "Si", "Si", "Si", "V", "V", "Si", "Si", "Si", "Si", "N", "N", "N", "N", "N", "N", "N", "Ga", "Ga", "Ga", "Ga", "Ga", "Ga", "Ga", "N", "N", "N", "N", "N", "N", "N", "Al", "Al", "Al", "Al", "Al", "Al", "Al", "N", "N", "N", "N", "N", "N", "N", "Ga", "Ga", "Ga", "Ga", "Ga", "Ga", "Ga", "N", "N", "N", "N", "N", "N", "N", "Al", "Al", "Al", "Al", "Al", "Al", "Al", "N", "N", "N", "N", "N", "N", "N", "Ga", "Ga", "Ga", "Ga", "Ga", "Ga", "Ga", "N", "N", "N", "N", "N", "N", "N", "Al", "Al", "Al", "Al", "Al", "Al", "Al", "N", "N", "N", "N", "N", "N", "N", "Ga", "Ga", "Ga", "Ga", "Ga", "Ga", "Ga", "N", "N", "N", "N", "N", "N", "N", "Al", "Al", "Al", "Al", "Al", "Al", "Al", "N", "N", "N", "N", "N", "N", "N", "Si", "Si", "Si", "Si", "Si", "Si", "V", "V", "Si", "Si", "V", "V", "Si", "Si", "Si", "Si", "V", "V", "V", "Si", "Si", "Si", "Si", "Si", "Si", "Si", "Si", "Si", "Si", "Si", "Si", "V", "V", "V", "Si", "Si", "Si", "V", "V", "V", "Si", "Si", "Si"], "cartesian_positions_angstrom": [[1.841, 2.928, -12.964], [1.355, 5.881, -12.963], [-2.874, 2.221, -12.875], [-1.217, 6.71, -12.889], [-5.492, 2.964, -12.875], [4.04, 4.988, -12.835], [-0.818, 4.004, -12.824], [-0.298, 1.146, -12.757], [-3.344, 4.951, -12.814], [2.676, 4.063, -11.08], [0.854, 2.182, -10.872], [0.448, 4.997, -10.871], [-4.538, 3.995, -10.921], [2.749, 6.454, -10.84], [-0.276, 7.457, -10.629], [-1.811, 2.725, -10.565], [-2.66, 5.578, -10.496], [1.233, 6.698, -9.963], [-0.178, 3.223, -9.933], [-6.394, 3.612, -9.885], [3.62, 3.324, -9.852], [-1.32, 6.329, -9.756], [-2.812, 3.939, -9.816], [-2.185, 1.222, -9.764], [-1.658, 0.914, -7.972], [1.54, 6.385, -7.99], [3.207, 3.604, -7.956], [-0.019, 3.574, -7.952], [-6.312, 3.644, -7.94], [-3.107, 3.667, -7.9], [-1.539, 6.359, -7.849], [3.083, 5.419, -7.304], [1.595, 2.733, -7.314], [0.031, 5.402, -7.278], [-0.04, 0.032, -7.289], [-4.712, 2.747, -7.302], [-1.574, 2.716, -7.229], [-3.115, 5.461, -7.204], [-4.718, 2.728, -5.393], [-3.14, 5.452, -5.344], [-1.573, 2.719, -5.362], [0.014, 5.433, -5.382], [-0.014, 0.013, -5.389], [1.579, 2.727, -5.402], [3.128, 5.441, -5.402], [-6.294, 3.636, -4.819], [3.142, 3.633, -4.8], [-3.148, 3.63, -4.793], [-1.556, 6.362, -4.805], [-1.589, 0.899, -4.803], [0.007, 3.624, -4.8], [1.571, 6.362, -4.81], [-6.291, 3.632, -2.846], [3.145, 3.632, -2.846], [-3.145, 3.632, -2.846], [-1.573, 6.356, -2.846], [-1.573, 0.908, -2.846], [0.0, 3.632, -2.846], [1.573, 6.356, -2.846], [-4.718, 2.724, -2.178], [-3.145, 5.448, -2.178], [-1.573, 2.724, -2.178], [0.0, 5.448, -2.178], [0.0, 0.0, -2.178], [1.573, 2.724, -2.178], [3.145, 5.448, -2.178], [-4.718, 2.724, -0.286], [-3.145, 5.448, -0.286], [-1.573, 2.724, -0.286], [0.0, 5.448, -0.286], [0.0, 0.0, -0.286], [1.573, 2.724, -0.286], [3.145, 5.448, -0.286], [-6.291, 3.632, 0.286], [3.145, 3.632, 0.286], [-3.145, 3.632, 0.286], [-1.573, 6.356, 0.286], [-1.573, 0.908, 0.286], [0.0, 3.632, 0.286], [1.573, 6.356, 0.286], [-6.291, 3.632, 2.252], [3.145, 3.632, 2.252], [-3.145, 3.632, 2.252], [-1.573, 6.356, 2.252], [-1.573, 0.908, 2.252], [0.0, 3.632, 2.252], [1.573, 6.356, 2.252], [-4.718, 2.724, 2.919], [-3.145, 5.448, 2.919], [-1.573, 2.724, 2.919], [0.0, 5.448, 2.919], [0.0, 0.0, 2.919], [1.573, 2.724, 2.919], [3.145, 5.448, 2.919], [-4.717, 2.722, 4.816], [-3.142, 5.448, 4.805], [-1.572, 2.725, 4.811], [0.002, 5.448, 4.808], [-0.001, 0.0, 4.813], [1.579, 2.723, 4.813], [3.148, 5.446, 4.808], [-6.291, 3.63, 5.383], [3.157, 3.634, 5.396], [-3.142, 3.639, 5.387], [-1.573, 6.352, 5.389], [-1.578, 0.908, 5.391], [0.004, 3.634, 5.38], [1.577, 6.347, 5.392], [0.011, 3.64, 7.332], [-1.582, 6.351, 7.346], [-1.583, 0.904, 7.352], [-3.141, 3.644, 7.346], [1.583, 6.338, 7.355], [3.171, 3.637, 7.358], [-6.29, 3.627, 7.346], [-4.704, 2.712, 7.97], [-1.562, 2.731, 7.989], [1.59, 2.737, 7.978], [6.28, 5.438, 7.992], [-0.011, 5.452, 8.017], [3.151, 5.438, 8.071], [-3.137, 5.446, 8.079], [-4.742, 2.723, 9.852], [-1.562, 2.743, 9.863], [1.598, 2.697, 9.859], [0.014, 0.02, 9.883], [-0.01, 5.444, 9.905], [3.161, 5.436, 9.987], [-3.132, 5.437, 9.999], [-6.285, 3.631, 10.32], [0.031, 3.645, 10.433], [1.554, 6.334, 10.46], [-3.153, 3.594, 10.468], [-1.547, 0.937, 10.478], [-1.57, 6.376, 10.572], [3.163, 3.611, 10.596], [0.297, 3.272, 12.219], [1.261, 6.74, 12.232], [-3.332, 3.064, 12.241], [-1.316, 1.456, 12.251], [-1.186, 6.854, 12.338], [2.75, 3.138, 12.358], [-6.299, 3.633, 12.411], [0.786, 4.987, 14.096], [-1.918, 5.694, 14.205], [3.499, 4.309, 14.216], [-0.774, 0.422, 14.326], [-3.94, 4.129, 14.298], [-3.404, 1.37, 14.275], [-1.315, 3.177, 14.29], [1.274, 2.232, 14.428], [-6.002, 2.32, 14.426], [-0.028, 2.717, 16.398], [-4.69, 1.826, 16.385], [-3.146, 6.352, 16.3], [-5.218, 4.578, 16.389], [-2.111, 0.966, 16.366], [-0.511, 5.485, 16.284], [-7.361, 2.676, 16.396], [2.087, 4.501, 16.276], [-2.612, 3.581, 16.367], [-1.081, 1.812, 18.438], [0.479, 6.354, 18.414], [-4.214, 5.481, 18.428], [-3.634, 2.714, 18.434], [-2.085, 7.22, 18.425], [1.1, 3.655, 18.415], [-6.299, 3.627, 18.418], [3.122, 5.436, 18.39], [-1.545, 4.546, 18.406], [1.317, 2.287, 20.46], [-3.333, 1.367, 20.466], [-1.776, 5.927, 20.51], [-3.908, 4.079, 20.476], [-0.777, 0.461, 20.504], [0.773, 5.014, 20.517], [-6.099, 2.248, 20.484], [3.406, 4.087, 20.482], [-1.344, 3.15, 20.488]]}}, {"contact_face": "(0001)", "contact_strains_percent": [6.0, 6.0], "area_angstrom2": 60.0, "formula": "Al28Ga28N60Si42V19", "electron_barrier_eV": 0.61, "hole_barrier_eV": 3.57, "interface_energy_J_per_m2": 1.39, "rough_electron_barrier_at_the_opposite_face_eV": 2.06, "k_mesh": [4, 4, 1], "largest_force_eV_per_angstrom": 0.073, "relaxation_settled": true, "thickest_mixed_layer_angstrom": 0.0, "contact_atoms": 61, "contact_atoms_over_3.6_angstrom_from_the_semiconductors": 37, "structure_from_the_learned_potential": {"lattice_angstrom": [[-7.864, -2.724, 0.0], [-1.573, -8.172, 0.0], [2.408, -2.729, 35.303]], "species": ["Si", "V", "Si", "V", "V", "Si", "Si", "Si", "Si", "V", "V", "Si", "Si", "Si", "V", "Si", "Si", "Si", "N", "N", "N", "N", "Ga", "Ga", "Ga", "Ga", "Ga", "Ga", "Ga", "N", "N", "N", "N", "N", "N", "N", "Al", "Al", "Al", "Al", "Al", "Al", "Al", "N", "N", "N", "N", "N", "N", "N", "Ga", "Ga", "Ga", "Ga", "Ga", "Ga", "Ga", "N", "N", "N", "N", "N", "N", "N", "Al", "Al", "Al", "Al", "Al", "Al", "Al", "N", "N", "N", "N", "N", "N", "N", "Ga", "Ga", "Ga", "Ga", "Ga", "Ga", "Ga", "N", "N", "N", "N", "N", "N", "N", "Al", "Al", "Al", "Al", "Al", "Al", "Al", "N", "N", "N", "N", "N", "N", "N", "Ga", "Ga", "Ga", "Ga", "Ga", "Ga", "Ga", "N", "N", "N", "N", "N", "N", "N", "Al", "Al", "Al", "Al", "Al", "Al", "Al", "N", "N", "N", "N", "N", "N", "N", "Si", "Si", "Si", "Si", "Si", "Si", "V", "V", "Si", "Si", "V", "Si", "Si", "V", "Si", "Si", "V", "V", "V", "Si", "Si", "Si", "Si", "Si", "Si", "Si", "Si", "Si", "V", "V", "V", "Si", "Si", "Si", "Si", "Si", "Si", "Si", "Si", "Si", "V", "V", "V"], "cartesian_positions_angstrom": [[-2.108, -7.679, -12.85], [-6.347, -4.105, -12.788], [-6.967, -6.846, -12.812], [-4.795, -8.593, -12.779], [-1.628, -5.045, -12.779], [-1.088, -2.306, -12.733], [-7.342, -9.493, -12.76], [-4.169, -5.888, -12.757], [-3.662, -3.177, -12.732], [-8.648, -10.173, -10.813], [-5.724, -6.151, -10.856], [-3.251, -8.345, -10.836], [-5.087, -3.434, -10.765], [-7.677, -4.476, -10.603], [-2.416, -2.48, -10.698], [-6.026, -9.23, -10.543], [-8.225, -7.738, -10.549], [-2.918, -5.408, -10.484], [-4.512, -4.842, -9.86], [-6.54, -7.59, -9.855], [-2.779, -7.018, -9.799], [-1.744, -4.291, -9.724], [-3.145, -1.8, -8.072], [-3.094, -7.251, -7.871], [-4.701, -4.564, -7.881], [-6.326, -7.31, -7.878], [-1.589, -4.491, -7.787], [-7.85, -4.537, -7.955], [-7.886, -10.015, -8.115], [-4.707, -8.165, -7.322], [-4.721, -2.718, -7.337], [-6.297, -5.473, -7.31], [-1.543, -8.193, -7.275], [-1.573, -2.66, -7.263], [-7.89, -8.212, -7.267], [-3.145, -5.448, -7.215], [-7.867, -8.192, -5.368], [-6.295, -5.454, -5.377], [-4.72, -2.715, -5.412], [-4.712, -8.178, -5.394], [-3.148, -5.449, -5.334], [-1.575, -2.697, -5.362], [0.019, -0.005, -5.374], [-1.569, -4.529, -4.815], [-7.856, -4.542, -4.809], [-7.858, -9.996, -4.808], [-6.289, -7.271, -4.83], [-4.728, -4.534, -4.823], [-3.156, -1.812, -4.819], [-3.141, -7.275, -4.816], [-1.573, -4.54, -2.846], [-7.864, -4.54, -2.846], [-7.864, -9.988, -2.846], [-6.291, -7.264, -2.846], [-4.718, -4.54, -2.846], [-3.145, -1.816, -2.846], [-3.145, -7.264, -2.846], [-7.864, -8.172, -2.178], [-6.291, -5.448, -2.178], [-4.718, -2.724, -2.178], [-4.718, -8.172, -2.178], [-3.145, -5.448, -2.178], [-1.573, -2.724, -2.178], [0.0, 0.0, -2.178], [-7.864, -8.172, -0.286], [-6.291, -5.448, -0.286], [-4.718, -2.724, -0.286], [-4.718, -8.172, -0.286], [-3.145, -5.448, -0.286], [-1.573, -2.724, -0.286], [0.0, 0.0, -0.286], [-1.573, -4.54, 0.286], [-7.864, -4.54, 0.286], [-7.864, -9.988, 0.286], [-6.291, -7.264, 0.286], [-4.718, -4.54, 0.286], [-3.145, -1.816, 0.286], [-3.145, -7.264, 0.286], [-1.573, -4.54, 2.252], [-7.864, -4.54, 2.252], [-7.864, -9.988, 2.252], [-6.291, -7.264, 2.252], [-4.718, -4.54, 2.252], [-3.145, -1.816, 2.252], [-3.145, -7.264, 2.252], [-7.864, -8.172, 2.919], [-6.291, -5.448, 2.919], [-4.718, -2.724, 2.919], [-4.718, -8.172, 2.919], [-3.145, -5.448, 2.919], [-1.573, -2.724, 2.919], [0.0, 0.0, 2.919], [-7.862, -8.174, 4.797], [-6.29, -5.449, 4.804], [-4.72, -2.723, 4.802], [-4.717, -8.17, 4.798], [-3.141, -5.448, 4.801], [-1.57, -2.722, 4.8], [0.0, 0.002, 4.795], [-1.565, -4.54, 5.398], [-7.864, -4.532, 5.398], [-7.873, -9.987, 5.407], [-6.294, -7.271, 5.402], [-4.716, -4.542, 5.389], [-3.145, -1.814, 5.388], [-3.142, -7.267, 5.402], [-3.148, -1.806, 7.324], [-3.135, -7.265, 7.344], [-7.865, -4.524, 7.338], [-1.559, -4.543, 7.34], [-6.298, -7.278, 7.346], [-7.883, -9.983, 7.352], [-4.714, -4.543, 7.332], [-6.302, -5.454, 7.994], [-4.726, -2.709, 7.995], [-1.575, -2.718, 8.014], [-3.129, -5.452, 8.019], [-4.707, -8.165, 8.042], [-7.868, -8.182, 8.091], [-1.579, -8.169, 8.108], [-6.26, -5.441, 9.846], [-4.722, -2.754, 9.845], [-1.57, -2.702, 9.862], [-3.161, -5.417, 9.879], [-4.708, -8.174, 9.904], [-7.864, -8.185, 9.972], [-1.584, -8.171, 9.998], [-4.722, -4.538, 10.371], [-3.154, -1.798, 10.469], [-6.275, -7.285, 10.497], [-7.859, -4.566, 10.52], [-1.579, -4.514, 10.522], [-3.152, -7.231, 10.605], [-7.86, -10.012, 10.616], [-3.371, -2.175, 12.239], [-1.84, -4.07, 12.262], [-7.618, -5.026, 12.265], [-6.049, -6.897, 12.259], [-3.575, -6.744, 12.319], [-5.861, -2.321, 12.327], [-4.731, -4.542, 12.459], [-5.515, -8.63, 14.14], [-2.792, -7.742, 14.272], [-8.226, -9.506, 14.279], [-7.041, -3.973, 14.339], [-7.727, -7.008, 14.214], [-1.736, -2.075, 14.23], [-2.404, -5.103, 14.34], [-4.432, -3.192, 14.447], [-5.011, -5.878, 14.454], [-5.524, -2.245, 16.372], [-0.789, -3.18, 16.302], [-3.925, -6.834, 16.371], [-6.543, -7.714, 16.303], [-0.266, -0.42, 16.394], [-3.374, -4.116, 16.396], [-1.325, -5.937, 16.4], [-2.917, -1.362, 16.31], [-6.078, -4.96, 16.399], [-2.102, -3.602, 18.416], [-5.288, -7.258, 18.393], [-6.821, -2.716, 18.428], [-7.864, -8.163, 18.411], [-1.589, -0.916, 18.404], [-4.722, -4.542, 18.421], [-4.165, -1.834, 18.409], [-7.349, -5.49, 18.418], [-2.626, -6.365, 18.441], [-8.152, -9.539, 20.476], [-1.85, -2.257, 20.471], [-4.978, -5.932, 20.45], [-7.589, -6.812, 20.499], [-2.857, -7.732, 20.477], [-4.448, -3.186, 20.47], [-2.342, -4.994, 20.483], [-5.524, -8.615, 20.47], [-7.096, -4.082, 20.462]]}, "structure_relaxed_in_r2scan": {"lattice_angstrom": [[-7.864, -2.724, 0.0], [-1.573, -8.172, 0.0], [2.421, -2.649, 35.306]], "species": ["Si", "V", "Si", "V", "V", "Si", "Si", "Si", "Si", "V", "V", "Si", "Si", "Si", "V", "Si", "Si", "Si", "N", "N", "N", "N", "Ga", "Ga", "Ga", "Ga", "Ga", "Ga", "Ga", "N", "N", "N", "N", "N", "N", "N", "Al", "Al", "Al", "Al", "Al", "Al", "Al", "N", "N", "N", "N", "N", "N", "N", "Ga", "Ga", "Ga", "Ga", "Ga", "Ga", "Ga", "N", "N", "N", "N", "N", "N", "N", "Al", "Al", "Al", "Al", "Al", "Al", "Al", "N", "N", "N", "N", "N", "N", "N", "Ga", "Ga", "Ga", "Ga", "Ga", "Ga", "Ga", "N", "N", "N", "N", "N", "N", "N", "Al", "Al", "Al", "Al", "Al", "Al", "Al", "N", "N", "N", "N", "N", "N", "N", "Ga", "Ga", "Ga", "Ga", "Ga", "Ga", "Ga", "N", "N", "N", "N", "N", "N", "N", "Al", "Al", "Al", "Al", "Al", "Al", "Al", "N", "N", "N", "N", "N", "N", "N", "Si", "Si", "Si", "Si", "Si", "Si", "V", "V", "Si", "Si", "V", "Si", "Si", "V", "Si", "Si", "V", "V", "V", "Si", "Si", "Si", "Si", "Si", "Si", "Si", "Si", "Si", "V", "V", "V", "Si", "Si", "Si", "Si", "Si", "Si", "Si", "Si", "Si", "V", "V", "V"], "cartesian_positions_angstrom": [[-2.121, -7.801, -12.856], [-6.374, -4.209, -12.8], [-6.973, -6.911, -12.822], [-4.773, -8.72, -12.726], [-1.629, -5.11, -12.787], [-1.053, -2.32, -12.74], [-7.345, -9.524, -12.779], [-4.158, -5.971, -12.761], [-3.708, -3.282, -12.752], [-8.65, -10.155, -10.831], [-5.684, -6.2, -10.889], [-3.202, -8.388, -10.804], [-5.176, -3.47, -10.795], [-7.656, -4.47, -10.557], [-2.492, -2.499, -10.759], [-6.128, -9.308, -10.517], [-8.212, -7.646, -10.592], [-2.934, -5.41, -10.505], [-4.516, -4.809, -9.861], [-6.537, -7.644, -9.847], [-2.876, -7.015, -9.785], [-1.756, -4.298, -9.708], [-3.123, -1.795, -8.099], [-3.106, -7.243, -7.866], [-4.7, -4.555, -7.896], [-6.326, -7.313, -7.882], [-1.591, -4.488, -7.792], [-7.843, -4.542, -7.993], [-7.902, -10.003, -8.15], [-4.71, -8.165, -7.305], [-4.717, -2.71, -7.342], [-6.286, -5.474, -7.295], [-1.555, -8.194, -7.271], [-1.563, -2.659, -7.248], [-7.897, -8.202, -7.253], [-3.148, -5.439, -7.199], [-7.87, -8.189, -5.375], [-6.295, -5.451, -5.386], [-4.719, -2.708, -5.432], [-4.714, -8.179, -5.4], [-3.152, -5.444, -5.336], [-1.574, -2.694, -5.371], [0.019, -0.004, -5.389], [-1.571, -4.527, -4.795], [-7.855, -4.539, -4.794], [-7.857, -9.993, -4.797], [-6.289, -7.268, -4.812], [-4.729, -4.527, -4.807], [-3.155, -1.81, -4.803], [-3.14, -7.272, -4.801], [-1.573, -4.54, -2.846], [-7.864, -4.54, -2.846], [-7.864, -9.988, -2.846], [-6.291, -7.264, -2.846], [-4.718, -4.54, -2.846], [-3.145, -1.816, -2.846], [-3.145, -7.264, -2.846], [-7.864, -8.172, -2.178], [-6.291, -5.448, -2.178], [-4.718, -2.724, -2.178], [-4.718, -8.172, -2.178], [-3.145, -5.448, -2.178], [-1.573, -2.724, -2.178], [0.0, 0.0, -2.178], [-7.864, -8.172, -0.286], [-6.291, -5.448, -0.286], [-4.718, -2.724, -0.286], [-4.718, -8.172, -0.286], [-3.145, -5.448, -0.286], [-1.573, -2.724, -0.286], [0.0, 0.0, -0.286], [-1.573, -4.54, 0.286], [-7.864, -4.54, 0.286], [-7.864, -9.988, 0.286], [-6.291, -7.264, 0.286], [-4.718, -4.54, 0.286], [-3.145, -1.816, 0.286], [-3.145, -7.264, 0.286], [-1.573, -4.54, 2.252], [-7.864, -4.54, 2.252], [-7.864, -9.988, 2.252], [-6.291, -7.264, 2.252], [-4.718, -4.54, 2.252], [-3.145, -1.816, 2.252], [-3.145, -7.264, 2.252], [-7.864, -8.172, 2.919], [-6.291, -5.448, 2.919], [-4.718, -2.724, 2.919], [-4.718, -8.172, 2.919], [-3.145, -5.448, 2.919], [-1.573, -2.724, 2.919], [0.0, 0.0, 2.919], [-7.866, -8.175, 4.803], [-6.291, -5.452, 4.812], [-4.724, -2.725, 4.812], [-4.719, -8.174, 4.806], [-3.144, -5.447, 4.81], [-1.574, -2.723, 4.804], [-0.004, 0.001, 4.8], [-1.566, -4.538, 5.393], [-7.867, -4.534, 5.386], [-7.877, -9.986, 5.4], [-6.296, -7.276, 5.394], [-4.717, -4.543, 5.387], [-3.146, -1.816, 5.383], [-3.144, -7.268, 5.392], [-3.15, -1.809, 7.333], [-3.134, -7.269, 7.345], [-7.87, -4.532, 7.336], [-1.559, -4.542, 7.347], [-6.305, -7.287, 7.351], [-7.891, -9.983, 7.358], [-4.718, -4.544, 7.347], [-6.311, -5.464, 7.962], [-4.733, -2.705, 7.969], [-1.576, -2.719, 8.007], [-3.125, -5.456, 7.992], [-4.707, -8.166, 8.016], [-7.875, -8.182, 8.083], [-1.582, -8.184, 8.083], [-6.267, -5.461, 9.834], [-4.743, -2.751, 9.846], [-1.581, -2.706, 9.883], [-3.169, -5.421, 9.878], [-4.71, -8.178, 9.898], [-7.88, -8.182, 9.999], [-1.59, -8.192, 9.995], [-4.737, -4.54, 10.269], [-3.172, -1.804, 10.426], [-6.273, -7.289, 10.457], [-7.859, -4.597, 10.524], [-1.593, -4.497, 10.526], [-3.143, -7.242, 10.556], [-7.89, -10.013, 10.584], [-3.423, -2.15, 12.217], [-2.115, -4.138, 12.25], [-7.386, -4.969, 12.26], [-5.991, -6.904, 12.236], [-3.536, -6.719, 12.288], [-5.881, -2.343, 12.309], [-4.705, -4.533, 12.388], [-5.482, -8.63, 14.062], [-2.773, -7.746, 14.24], [-8.195, -9.481, 14.262], [-7.013, -3.919, 14.297], [-7.742, -6.963, 14.1], [-1.689, -2.1, 14.132], [-2.378, -5.133, 14.329], [-4.395, -3.187, 14.398], [-4.992, -5.854, 14.408], [-5.506, -2.245, 16.339], [-0.768, -3.171, 16.261], [-3.892, -6.82, 16.332], [-6.53, -7.678, 16.244], [-0.232, -0.372, 16.38], [-3.34, -4.106, 16.355], [-1.31, -5.971, 16.394], [-2.88, -1.381, 16.259], [-6.075, -4.952, 16.354], [-2.095, -3.568, 18.393], [-5.292, -7.239, 18.352], [-6.804, -2.686, 18.411], [-7.838, -8.149, 18.395], [-1.564, -0.913, 18.39], [-4.703, -4.532, 18.391], [-4.114, -1.836, 18.37], [-7.312, -5.502, 18.393], [-2.601, -6.379, 18.424], [-8.153, -9.517, 20.465], [-1.833, -2.273, 20.473], [-4.988, -5.934, 20.428], [-7.551, -6.796, 20.499], [-2.81, -7.729, 20.466], [-4.407, -3.156, 20.454], [-2.332, -4.982, 20.463], [-5.51, -8.611, 20.44], [-7.058, -4.066, 20.448]]}}], "notes_on_the_results": {"notes": ["in cell 1 the two interfaces together hold much more N than the semiconductor's formula gives, as the search could add and remove atoms; a real contact with less N to draw on could have another barrier", "the search could add or remove atoms at the chemical potentials given, as if from a reservoir, and the interface energy includes what that gained; had the two crystals been their only source, with pure elements left over or the alloy's proportions shifted, the same cells would give 1.94 J/m², or less if those elements reacted in turn"]}, "run_times": ["structure search with the learned potential PET-MAD, 2 runs (177 to 179 atoms): 601 to 683 s each on 16 vCPUs (Intel Xeon).", "r²SCAN relaxation in our DFT code, 2 runs (177 to 179 atoms): 149 to 164 s each on 16 vCPUs (AMD EPYC).", "r²SCAN single point in our DFT code (179 atoms): 996 s on 16 vCPUs (AMD EPYC).", "r²SCAN single point in our DFT code (177 atoms): 179 s on 16 vCPUs (AMD EPYC)."]}